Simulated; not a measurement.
{"formula": "Nb2PdSn", "space_group": "P2_1/m", "property": "orbital make-up of the electronic states", "method": {"name": "r²SCAN, with Löwdin's projections of the states", "program": "our DFT code", "known_error": "In our tests on 61 crystals, our DFT code and VASP agreed within 0.05 eV on a centre and 1 point on a share nine times in ten, but another choice of orbitals often changes a share by 10 to 60% of itself, and typically moves a centre by 0.1 eV, or by 0.3 for an early metal's d and 0.7 for a metal's p."}, "notes": ["Our DFT code projects the states on free atoms' orbitals, made orthogonal by Löwdin's method, and our own script averages over energy, so counts and shares are approximate.", "A shell's centre is the mean energy of the middle 80% of its filled states, over all its element's atoms, and its marks are the means around their 10% and 90% points. Its count includes its share of the bonds, so a formally empty shell has one too.", "Energies are from the Fermi level, and states are counted down to −12 eV, or −17 for Nb 4d, Sn 5s and Sn 5p. A shell may have gaps between its marks, so its centre is a mean and needn't be a level. Weight in a distant band can pull a mark far out, and the centre too.", "Densities of states are of both spins, and are converged to about 5%, except beside narrow peaks and in dips. Those at the Fermi level are averaged over about 0.1 eV, so beside a steep edge they take in its tail.", "The rest of the states lies in shells that aren't named, such as most elements' outer s, or in no orbital, as between the atoms. Most metals' empty p shells aren't projected on, so their neighbours' counts and shares take in part of that weight.", "These states are calculated without spin–orbit coupling, which would split Sn 5p."], "values": {"filled_shells": {"Nb 4d": {"electrons_per_atom": 4.2, "centre_eV": -2.01, "lower_mark_eV": -4.1, "upper_mark_eV": -0.6}, "Pd 4d": {"electrons_per_atom": 9.3, "centre_eV": -3.64, "lower_mark_eV": -4.9, "upper_mark_eV": -2.0}, "Sn 5s": {"electrons_per_atom": 1.4, "centre_eV": -7.82, "lower_mark_eV": -10.1, "upper_mark_eV": -1.9}, "Sn 5p": {"electrons_per_atom": 2.7, "centre_eV": -3.56, "lower_mark_eV": -6.6, "upper_mark_eV": -0.8}}, "states_at_the_fermi_level_per_eV_per_atom": 0.55, "mean_states_per_eV_per_atom_in_ranges_from_the_fermi_level": {"−1.5 to 0 eV": 0.76, "−0.3 to 0 eV": 0.52, "0 to 0.3 eV": 0.66, "0 to 1.5 eV": 0.6}, "shares_at_the_fermi_level_percent": {"Nb 4d": 62, "Sn 5p": 13, "Pd 4d": 10, "Sn 5s": 3, "the rest": 13}, "states_at_the_fermi_level_per_eV_per_atom_of_its_element": {"Nb 4d": 0.68, "Pd 4d": 0.21, "Sn 5s": 0.076, "Sn 5p": 0.28}}, "structure": {"cell": {"a": 4.462, "b": 3.46, "c": 9.507, "beta": 96.56}, "sites": [["Nb", "2e", 0.0288, 0.25, 0.1186], ["Nb", "2e", 0.4699, 0.25, 0.8759], ["Pd", "2e", 0.5964, 0.25, 0.364], ["Sn", "2e", 0.9007, 0.25, 0.6323]], "relaxed_in": "r²SCAN", "starting_structure": "a calculated one from the Alexandria database"}, "ground_state": {"method": "r²SCAN", "program": "our DFT code", "energy_above_hull_meV_per_atom": 41, "magnetic_order": "none"}, "notes_on_the_results": {"notes": ["Within 1.5 eV of the Fermi level the density of states, per eV and atom and averaged over about 0.1 eV, is highest (0.97) at the lower end of that range. Within 1.5 eV of the Fermi level it is lowest (0.46) at the upper end of that range.", "The remaining notes are on the crystal's structure and ground state.", "Another structure of this formula, one from Alexandria in space group Immm, lies 26 meV per atom below the crystal."]}, "run_times": {"this_property": ["Our DFT code, r²SCAN single point with density of states (8 atoms, 320 k-points, 1,995-point k-mesh for the density of states): 24 s on 16 vCPUs (AMD EPYC)."]}}